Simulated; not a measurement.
{"formula": "MgZn3S4", "space_group": "I-42m", "property": "elastic stiffness", "method": {"name": "r²SCAN, from the stresses under strains of about 1% with the atoms relaxed, at 0 K", "program": "dft", "known_error": "In our tests of r²SCAN on semiconductors and insulators without moments, the bulk modulus was typically 6% from the measured one (167 crystals), and the shear modulus 4%, mostly too high (57)."}, "notes": ["The constants are the independent ones, in Voigt's notation, with x along a and y in the plane of a and b.", "The first three moduli are a polycrystal's, as Hill's means of Reuss's and Voigt's bounds, and they give the sound speeds and the Debye temperature. The hydrostatic bulk modulus is a single crystal's, in the limit of zero pressure. The minimum conductivity is Cahill's estimate of what vibrations alone would carry in the same solid fully disordered, at high temperature, and isn't the crystal's.", "An elastically stable crystal can still have unstable vibrations.", "The remaining notes are on the crystal's structure and ground state.", "The gap in r²SCAN is typically 20 to 30% too narrow, by our tests."], "structure": {"cell": {"a": 5.459, "c": 10.907}, "sites": [["Mg", "2a", 0, 0, 0], ["Zn", "2b", 0, 0, 0.5], ["Zn", "4d", 0, 0.5, 0.25], ["S", "8i", 0.2423, 0.2423, 0.3718]], "relaxed_in": "r²SCAN", "starting_structure": "a calculated one from the Alexandria database"}, "values": {"bulk_modulus_GPa": 73.3, "shear_modulus_GPa": 30.5, "young_modulus_GPa": 80.4, "poisson_ratio": 0.32, "elastically_stable": true, "elastic_constants_GPa": {"C11": 97.6, "C12": 61.0, "C13": 61.2, "C33": 97.5, "C44": 43.1, "C66": 43.1}, "density_g_per_cm3": 3.56, "hydrostatic_bulk_modulus_GPa": 73.3, "bulk_modulus_bounds_GPa": [73.3, 73.3], "shear_modulus_bounds_GPa": [27.9, 33.1], "universal_anisotropy_index": 0.94, "bulk_over_shear_modulus": 2.4, "young_moduli_along_x_y_z_GPa": [50.6, 50.6, 50.3], "linear_compressibilities_along_x_y_z_per_TPa": [4.55, 4.55, 4.54], "longitudinal_sound_speed_km_per_s": 5.66, "transverse_sound_speed_km_per_s": 2.93, "mean_sound_speed_km_per_s": 3.28, "debye_temperature_K": 358, "minimum_lattice_thermal_conductivity_W_per_m_K": 0.86}, "ground_state": {"method": "r²SCAN", "program": "dft", "energy_above_hull_meV_per_atom": 17, "magnetic_order": "none"}, "run_times": {"this_property": ["r²SCAN relaxation in a fixed cell for the elastic constants, 2 runs (8 atoms, 147 k-points, 4 steps): 11 to 18 s each on 16 vCPUs (AMD EPYC).", "r²SCAN relaxation in a fixed cell for the elastic constants, 2 runs (8 atoms, 147 k-points, 4 steps): 35 s each on 4 vCPUs (AMD EPYC).", "Together these used 12 vCPU-minutes."]}}